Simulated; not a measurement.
{"property": "migration barrier of a dopant or an impurity", "host": "GaAs", "host_structure": "zinc-blende", "guest": "Zn", "defect": "interstitial Zn", "charge": 0, "unpaired_electrons": 0, "choice_of_charge": "A rough first look in r²SCAN tried the charges +2 and 0. This one was taken as the lowest of those over part of the gap. It needn't be the stable one at a given Fermi level.", "definition": "The highest point of the lowest path that was found on which the guest can travel without end in at least one direction, counted from the defect's lowest form (a form is a relaxed local minimum), at a fixed charge and spin. As for diffusion in equilibrium, the path needn't pass through that form, though a guest that starts there has to get out of it first. The guest may take a host atom's site while that atom stays beside it (within 3.3 Å for the lowest form, unless the path has a lower one, and about 4.7 Å on the way, or 0.3 Å more in the larger cell). It leaves out the energy to form the defect, and any trapping at others.", "method": "Plane-wave PAW DFT in our DFT code, on the host's r²SCAN lattice, with the supercell fixed and all atoms free. Forms were relaxed from many starts and joined by climbing-image elastic bands, in r²SCAN at 420 eV, in 64 sites with 2×2×2 k-points. The search then went on from its low forms and hops in 216 sites with one mean-value k-point. In all it took 94 relaxations and 54 bands in r²SCAN. r²SCAN's barrier is from single points on the deciding structures, at 520 eV with 2×2×2 k-points. HSE06's adds to each of those the change from r²SCAN to HSE06 in the 64-site cell, where both relaxed the forms and the bands. HSE06 had no search of its own. The barrier has no spin polarisation. Single points at 420 eV, with the searches' k-points, then tested the lowest form and the highest saddle against r²SCAN's triplet and, if that lay under 2.5 eV above, against a start with opposite spins. Warnings about magnetism can come from those. There is no zero-point, thermal, spin–orbit or added dispersion term.", "known_errors": "Against measured barriers of interstitials, r²SCAN missed 13 in covalent semiconductors, mostly silicon, by 0.11 eV on average (at worst 0.75 too low); 5 of H, Li and He in TiO₂, SnO₂ and In₂O₃ by 0.42 eV on average (at worst 1.15 too low); and 10 loosely measured ones, most in nitrides, by 0.43 eV on average (at worst 1.15 too low). HSE06 did about as well. None was of a halogen or in HfO₂, ZrO₂ or Al₂O₃, and a measured barrier can include trapping or be along a harder direction. The search can miss a lower form or path. A second one, with other random starts and twice the effort, moved 3 of 97 barriers by over 0.1 eV. VASP, on the same structures, came within 0.02 eV of 18 r²SCAN barriers of closed-shell defects in hosts with a gap, on average, and 0.11 at worst.", "migration_barrier_eV": {"r2SCAN": 1.27, "HSE06": 1.34}, "r2SCAN_barrier_is_for_travel": "in all three dimensions", "directions": {"about": "These are r²SCAN's as relaxed, and those by extent count from form A. Directions and planes are in the conventional cell, and stand for their equivalents, which together may span more dimensions than one path does. All but the lowest had a lighter search, and so are upper bounds.", "r2SCAN_barriers_by_extent_of_travel_eV": {"in all three dimensions": 1.28}, "if_it_never_rests_on_a_host_site": {"r2SCAN_barrier_eV": 0.79, "from_a_form_whose_r2SCAN_energy_is_eV": 0.54, "which_is": "Zn between the sites. Nearest to the guest are 4 Ga at 2.54 to 2.55 Å and 6 As at 2.86 to 2.91 Å."}}, "path": {"about": "Structures and energies here are r²SCAN's as relaxed, before the final single points, and energies count from form A. A letter stands for all of a form's copies by symmetry, and a hop may be taken either way. Up to five of the lowest forms are listed, with those on the path. Other atoms than those named may lie well off their sites.", "forms": {"A": {"r2SCAN_energy_eV": 0.0, "is": "Zn on a site of Ga, with a displaced Ga atom 2.5 Å from it. Nearest to the guest are 1 As at 2.34 Å, 1 Ga at 2.50 Å and 3 As at 2.58 to 2.59 Å."}, "B": {"r2SCAN_energy_eV": 0.35, "is": "Zn on a site of Ga, with a displaced Ga atom 2.8 Å from it. Nearest to the guest are 4 As at 2.41 to 2.57 Å and 1 Ga at 2.78 Å."}, "C": {"r2SCAN_energy_eV": 0.54, "is": "Zn between the sites. Nearest to the guest are 4 Ga at 2.54 to 2.55 Å and 6 As at 2.86 to 2.91 Å."}, "D": {"r2SCAN_energy_eV": 0.64, "is": "Zn between the sites. Nearest to the guest are 4 As at 2.54 to 2.55 Å and 6 Ga at 2.87 to 2.92 Å."}, "E": {"r2SCAN_energy_eV": 1.01, "is": "Zn 0.7 Å from a site of As, with a displaced As atom 2.2 Å from it. Nearest to the guest are 1 Ga at 2.23 Å and 1 As at 2.24 Å."}}, "hops": [{"hop": 1, "between": ["C", "A"], "largest_moves": "Zn by 2.4 Å and Ga by 2.2 Å", "r2SCAN_energies_along_it_eV": [0.54, 0.66, 1.01, 1.28, 0.92, 0.44, 0.15, 0.01], "is_the_highest": true}], "a_sequence_of_hops_that_repeats": [1, 1], "at_the_highest_saddle": "Nearest to the guest are 1 As at 2.46 Å, 4 Ga at 2.60 to 2.85 Å and 2 As at 2.72 Å."}, "r2SCAN_as_relaxed_by_sites_in_the_supercell_eV": {"64": 1.24, "216": 1.28, "64, for the larger cell's form and saddle": 1.26}, "structures": {"about": "The cells are the host's r²SCAN ones. The atoms are those within 4.5 Å of the guest, in Å from it, as r²SCAN relaxed them. The saddle needn't lie beside the lowest form.", "space_group": "F-43m (216)", "conventional_cell_ang": [[5.667, 0.0, 0.0], [0.0, 5.667, 0.0], [0.0, 0.0, 5.667]], "supercell_ang": [[0.0, 0.0, 17.001], [17.001, 0.0, 0.0], [0.0, 17.001, 0.0]], "lowest_form": ["Zn 0.00 0.00 0.00", "As 1.35 1.36 -1.35", "Ga -1.45 -1.43 1.44", "As 1.30 -1.57 1.57", "As -1.58 -1.57 -1.31", "As -1.58 1.31 1.57", "Ga 2.70 -0.14 -2.71", "Ga 2.70 2.71 0.14", "Ga -0.15 2.71 -2.71", "Ga 2.69 -3.00 0.16", "Ga -0.16 -3.00 -2.69", "Ga 2.69 -0.15 3.01", "Ga -3.01 -0.15 -2.69", "Ga -0.16 2.69 3.01", "Ga -3.01 2.69 0.16", "Ga -0.09 -3.06 3.06", "Ga -3.07 -3.06 0.08", "Ga -3.07 -0.08 3.07"], "highest_saddle": ["Zn 0.00 0.00 0.00", "As 2.43 -0.27 0.27", "Ga 0.43 1.81 -1.81", "Ga 1.08 -1.75 1.75", "As -0.59 -0.33 -2.63", "As -0.59 2.63 0.33", "Ga -1.95 -1.74 -1.13", "Ga -1.95 1.13 1.74", "As -0.44 -3.09 0.30", "As -0.44 -0.30 3.09", "As -3.34 -0.28 0.28", "Ga 3.80 -1.71 -1.12", "Ga 3.80 1.12 1.71", "Ga 0.97 -1.70 -3.98", "Ga 0.97 3.98 1.70"]}, "warnings_in_any_run_including_those_set_aside": {"cutoff_below_recommended": "The cutoff of 420 eV is below the recommended 500 eV.", "neb_end_point": "The last end point is at least 0.941 eV higher than another geometry on the same side of the energy maximum, so the barrier from this end point is underestimated.", "lost_moment": "An atom or the cell lost its initial magnetic moment."}, "run_times": ["a first look at one charge, with several r²SCAN relaxations side by side, in our DFT code (65 atoms): 650 s on 16 vCPUs (AMD EPYC).", "a stretch of the search, which is many r²SCAN relaxations and elastic bands, in our DFT code, 5 runs (65 atoms): 340 to 6,316 s each on 16 vCPUs (AMD EPYC).", "r²SCAN single point, in our DFT code, 2 runs (65 atoms): 71 to 90 s each on 16 vCPUs (AMD EPYC).", "a stretch of the search, which is many r²SCAN relaxations and elastic bands, in our DFT code, 2 runs (217 atoms): 3,877 to 6,902 s each on 32 vCPUs (AMD EPYC).", "r²SCAN single point, at the higher cutoff and on the finer mesh, in our DFT code, 4 runs (217 atoms): 584 to 755 s each on 16 vCPUs (AMD EPYC).", "relaxations in r²SCAN and then in HSE06, in our DFT code (65 atoms): 327 s on 16 vCPUs (AMD EPYC).", "elastic bands in r²SCAN and then in HSE06, with their ends' relaxations, in our DFT code, 3 runs (65 atoms): 1,394 to 2,045 s each on 16 vCPUs (AMD EPYC).", "HSE06 single point, in our DFT code (65 atoms): 331 s on 16 vCPUs (AMD EPYC).", "r²SCAN single points that test a closed shell against spin-polarised states, in our DFT code (217 atoms): 866 s on 32 vCPUs (AMD EPYC).", "r²SCAN and HSE06 single points that test a closed shell against spin-polarised states, in our DFT code, 2 runs (65 atoms): 2,194 to 2,204 s each on 16 vCPUs (AMD EPYC).", "r²SCAN and HSE06 single points that test a closed shell against spin-polarised states, in our DFT code, 2 runs (65 atoms): 1,090 to 1,375 s each on 32 vCPUs (AMD EPYC)."]}